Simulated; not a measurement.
{"material": "amorphous SiO₂/largely crystalline HfO₂ with an oxide layer of 50% Ca and 50% Sm", "family": "dipole layers between amorphous silica and largely crystalline hafnia", "design": {"dopant": "Sm", "codopant": "Ca", "share": 50}, "added_cations_1e14_per_cm2": {"Ca": 3.63, "Sm": 3.63}, "method": "Learned potentials made this structure. NEP89 quenched the two films, and PET-MAD relaxed them, and then, with every mass set to 25 u, melted the middle of the stack at 5000 K, held it at 3200 K for 4.5 ps, cooled it to 1400 K in 9 ps and then to 100 K, and relaxed it. r²SCAN in our DFT code at 500 eV (PAW, Γ point, dipole correction) then relaxed it for up to 12 steps, towards 0.12 eV/Å. Atoms tagged 0 stayed where the potentials put them, and those tagged 2 moved as one body. The undoped stacks' and crystalline oxides' values were calculated beforehand in our DFT code, with the same PAW files. A threshold shift is the vacuum step of a blank, which is the same stack with a layer of HfO₂, less this stack's. The learned potential is poor for open 4f shells, so it melted Y in place of Sm, and only the DFT relaxation tells the two apart. There Sm is trivalent, with its 4f electrons held in the core, so their levels are left out of the gap.", "check_against_measurements": "This method missed its check: for six elements, differences between mean shifts were 0.32 V off, where 0.25 was allowed and predicting no change gives 0.44. That supports a large change's direction, and not its size. The other quantities are unchecked. No measured shift was compared for Ca. No measured shift was compared for Sm.", "limits": "There is no silicon channel, gate metal or fixed charge, and the layer was put at the interface by hand. The potentials have no explicit long-range electrostatics. PET-MAD's energies favour large dipoles more than r²SCAN's do, so it probably exaggerates differences between layers. The slab's free faces can set its gap. The melt's height is fixed by an assumed volume for each oxide, which the added thickness mostly repeats.", "note": "This is one small glass. Its step scatters from glass to glass by 0.6 to 1.2 V, depending on the layer, so only the mean of many is a prediction. A state's shares are as our DFT code divides it among the atoms, and another division would give other shares.", "caution": "Some of these results are doubtful; see the notes after them.", "zero_of_the_shifts": "The blank only adds HfO₂ to HfO₂, which should shift nothing, yet its vacuum step lies 0.26 ± 0.05 V from that of the stack with no layer, for an unknown cause. So the zero of these shifts is unsure by about that much, and those from the blank were mostly more negative than the measured ones.", "threshold_shift_of_all_cells_V": {"mean": -0.645, "standard_error": 0.078, "cells": 128, "mean_from_the_stack_with_no_layer": -0.38}, "r2SCAN": {"vacuum_step_hafnia_less_silica_eV": -0.542, "slab_gap_eV": 4.543, "highest_filled_state_shares": {"O": 0.95, "Si": 0.0, "Hf": 0.05, "Ca": 0.0, "Sm": 0.0}, "lowest_empty_state_shares": {"O": 0.51, "Si": 0.03, "Hf": 0.38, "Ca": 0.03, "Sm": 0.05}, "threshold_shift_V": -1.076, "largest_force_left_eV_per_angstrom": 0.115, "dopants": {"Ca": {"effective_coordination_number": 5.02, "oxygen_bond_angstrom": 2.347, "share_of_its_oxygens_on_Si": 0.55, "share_of_its_oxygens_on_Hf": 0.5}, "Sm": {"effective_coordination_number": 5.45, "oxygen_bond_angstrom": 2.327, "share_of_its_oxygens_on_Si": 0.5, "share_of_its_oxygens_on_Hf": 0.56}}, "Si_O_Si_bridges": 42, "oxygens_on_one_Si": 12, "O_O_bonds": 0}, "structure_from_the_learned_potentials": {"cell_angstrom": [10.5, 10.5, 29.0], "elements": "O O O O Si O Si O O O O O Si O O Si Si Si O Si Si O O O Si O Si O O Si O O O Si O O O O O Si Si O O Si O O O O O Si Si O O O O O O Si Si O Si O O O Si Si O O Si O O Si O O Hf Hf O O O O O O O O O Hf Hf O Hf O Hf Hf Hf Hf O O Hf O Hf O O O O O O O O Hf Hf O Hf Hf Hf O O O Hf O O O O O O Hf O Hf O O O O O O Hf Hf O O O Hf O O O O Hf Hf O O O O Ca Ca Ca O Sm O O Sm Sm O O O Ca Sm", "tags": "101100001101111010111001000011101101111100010001011101000000111001010010112112121122211212111222212212111212222211222221211211111212212111122212111111111111111111", "positions_angstrom": [[4.093, 8.161, 10.528], [8.443, 6.073, 7.942], [6.263, 7.503, 11.785], [5.399, 10.07, 11.984], [9.724, 2.888, 8.424], [2.887, 0.908, 8.128], [4.263, 3.494, 7.096], [10.034, 6.24, 5.932], [0.872, 8.79, 10.238], [0.601, 10.292, 14.533], [4.219, 4.968, 6.429], [10.106, 6.449, 10.336], [3.625, 1.776, 9.35], [4.965, 5.709, 10.438], [1.348, 1.241, 12.545], [7.697, 0.242, 5.953], [2.719, 2.057, 12.369], [8.454, 5.959, 6.309], [7.196, 1.5, 11.248], [0.122, 6.66, 13.8], [6.407, 5.98, 11.202], [3.634, 6.554, 8.291], [2.22, 6.694, 6.126], [9.441, 0.623, 12.242], [1.938, 1.7, 7.042], [7.77, 4.581, 5.719], [6.352, 8.117, 6.213], [4.83, 7.526, 6.068], [6.766, 5.048, 12.472], [6.088, 0.436, 10.781], [1.357, 6.875, 14.851], [3.028, 2.708, 6.34], [8.923, 8.802, 9.105], [9.034, 5.668, 9.385], [8.655, 2.882, 7.236], [9.306, 1.831, 9.627], [7.655, 5.649, 10.223], [0.748, 7.37, 12.446], [2.819, 2.041, 10.718], [8.825, 1.771, 11.218], [7.491, 9.409, 8.596], [9.236, 10.458, 5.51], [0.541, 7.594, 8.027], [0.051, 0.896, 13.471], [6.641, 9.567, 5.481], [3.904, 3.24, 8.688], [10.012, 4.357, 9.058], [6.764, 9.754, 9.945], [6.643, 8.289, 7.796], [3.756, 6.686, 9.906], [6.12, 5.196, 13.988], [4.072, 8.384, 13.253], [7.672, 0.173, 7.587], [10.213, 5.166, 13.468], [0.144, 10.117, 7.794], [0.609, 8.67, 5.626], [5.844, 3.1, 6.925], [0.024, 8.908, 8.875], [0.727, 7.261, 6.427], [7.322, 1.73, 5.401], [0.91, 7.285, 10.872], [9.202, 3.201, 11.801], [2.231, 6.37, 10.499], [1.306, 0.767, 5.869], [0.179, 10.134, 6.164], [4.947, 8.477, 11.905], [0.671, 2.4, 7.842], [7.046, 6.161, 14.883], [3.73, 6.478, 6.693], [7.495, 7.1, 5.667], [5.01, 1.096, 9.789], [7.357, 3.101, 6.307], [10.322, 3.38, 17.773], [2.12, 2.179, 19.275], [7.291, 7.238, 23.171], [0.813, 3.747, 19.493], [10.256, 7.519, 17.86], [8.438, 1.988, 23.599], [4.907, 7.245, 17.831], [8.765, 3.739, 21.786], [2.157, 8.945, 19.658], [7.381, 8.945, 19.729], [3.188, 5.484, 23.596], [0.791, 3.735, 21.593], [0.752, 8.987, 23.551], [1.062, 0.224, 19.478], [8.751, 1.998, 18.437], [8.44, 8.986, 23.599], [6.262, 3.769, 19.432], [6.039, 3.74, 21.586], [7.671, 8.014, 15.533], [3.586, 8.985, 18.121], [1.017, 7.212, 19.386], [7.291, 3.738, 23.172], [3.194, 8.991, 23.595], [5.998, 8.989, 23.54], [4.63, 8.99, 22.066], [6.151, 3.676, 14.548], [9.882, 8.988, 22.077], [3.193, 1.988, 23.595], [4.84, 5.562, 19.912], [3.51, 3.738, 21.778], [9.477, 7.556, 14.505], [9.023, 9.289, 16.274], [10.157, 9.061, 19.927], [3.514, 7.238, 21.786], [6.301, 9.224, 14.968], [4.63, 1.99, 22.065], [7.294, 0.237, 23.172], [0.749, 1.989, 23.554], [9.882, 1.989, 22.078], [2.043, 3.736, 23.176], [6.231, 0.228, 19.498], [10.124, 1.987, 20.003], [8.763, 7.241, 21.781], [5.993, 5.489, 23.543], [2.043, 7.238, 23.176], [6.04, 7.236, 21.584], [0.792, 7.241, 21.592], [2.38, 7.298, 17.761], [3.513, 0.241, 21.779], [2.105, 5.284, 19.25], [4.85, 8.994, 19.862], [2.048, 0.238, 23.177], [3.418, 5.129, 16.184], [3.721, 5.577, 18.097], [7.308, 5.54, 19.511], [7.378, 2.023, 19.906], [4.865, 1.874, 19.904], [0.746, 5.492, 23.544], [3.323, 9.036, 15.95], [8.436, 5.491, 23.595], [4.627, 5.488, 22.068], [3.737, 1.819, 18.075], [5.998, 1.991, 23.539], [7.57, 7.525, 17.554], [10.176, 5.5, 19.894], [6.265, 7.241, 19.404], [4.937, 0.184, 17.86], [8.766, 0.238, 21.786], [0.792, 0.237, 21.596], [6.041, 0.237, 21.586], [8.837, 9.114, 18.293], [9.878, 5.491, 22.071], [4.585, 5.622, 13.801], [7.596, 3.521, 17.857], [3.93, 1.521, 13.295], [3.18, 2.096, 16.15], [0.897, 1.635, 16.263], [8.856, 5.481, 17.945], [0.671, 4.233, 11.679], [10.081, 2.12, 14.431], [3.906, 3.545, 14.677], [7.671, 0.337, 18.035], [10.239, 0.375, 17.953], [0.585, 8.654, 15.948], [3.49, 7.018, 15.067], [2.34, 0.15, 17.853], [4.684, 3.696, 18.078], [2.486, 3.581, 12.867], [8.568, 3.672, 13.873], [4.494, 10.212, 14.531]]}, "structure_after_r2SCAN": {"cell_angstrom": [10.5, 10.5, 29.0], "elements": "O O O O Si O Si O O O O O Si O O Si Si Si O Si Si O O O Si O Si O O Si O O O Si O O O O O Si Si O O Si O O O O O Si Si O O O O O O Si Si O Si O O O Si Si O O Si O O Si O O Hf Hf O O O O O O O O O Hf Hf O Hf O Hf Hf Hf Hf O O Hf O Hf O O O O O O O O Hf Hf O Hf Hf Hf O O O Hf O O O O O O Hf O Hf O O O O O O Hf Hf O O O Hf O O O O Hf Hf O O O O Ca Ca Ca O Sm O O Sm Sm O O O Ca Sm", "tags": "101100001101111010111001000011101101111100010001011101000000111001010010112112121122211212111222212212111212222211222221211211111212212111122212111111111111111111", "positions_angstrom": [[4.117, 8.243, 10.46], [8.443, 6.073, 7.942], [6.138, 7.566, 11.915], [5.386, 10.138, 11.977], [9.724, 2.888, 8.424], [2.887, 0.908, 8.128], [4.263, 3.494, 7.096], [10.034, 6.24, 5.932], [0.887, 8.827, 10.218], [0.435, 10.461, 14.383], [4.219, 4.968, 6.429], [10.148, 6.454, 10.29], [3.609, 1.765, 9.324], [4.972, 5.778, 10.441], [1.022, 1.709, 12.455], [7.697, 0.242, 5.953], [2.561, 2.16, 12.239], [8.454, 5.959, 6.309], [7.071, 1.623, 11.148], [0.028, 6.72, 13.739], [6.376, 6.08, 11.253], [3.634, 6.554, 8.291], [2.22, 6.694, 6.126], [9.257, 0.703, 12.173], [1.938, 1.7, 7.042], [7.77, 4.581, 5.719], [6.352, 8.117, 6.213], [4.83, 7.526, 6.068], [6.722, 5.092, 12.488], [6.052, 0.454, 10.748], [1.214, 7.016, 14.799], [3.028, 2.708, 6.34], [8.922, 8.785, 9.083], [9.021, 5.691, 9.399], [8.655, 2.882, 7.236], [9.266, 1.852, 9.607], [7.66, 5.812, 10.277], [0.658, 7.444, 12.402], [2.705, 1.949, 10.627], [8.689, 1.872, 11.161], [7.491, 9.409, 8.596], [9.236, 10.458, 5.51], [0.541, 7.594, 8.027], [-0.17, 1.067, 13.384], [6.641, 9.567, 5.481], [3.904, 3.24, 8.688], [10.012, 4.357, 9.058], [6.803, 9.783, 9.958], [6.643, 8.289, 7.796], [3.768, 6.751, 9.899], [6.074, 5.104, 14.013], [3.778, 8.567, 13.136], [7.672, 0.173, 7.587], [10.231, 5.195, 13.414], [0.144, 10.117, 7.794], [0.609, 8.67, 5.626], [5.844, 3.1, 6.925], [0.024, 8.908, 8.875], [0.727, 7.261, 6.427], [7.322, 1.73, 5.401], [0.92, 7.323, 10.858], [9.046, 3.314, 11.721], [2.257, 6.44, 10.508], [1.306, 0.767, 5.869], [0.179, 10.134, 6.164], [4.822, 8.587, 11.926], [0.671, 2.4, 7.842], [7.173, 5.827, 14.976], [3.73, 6.478, 6.693], [7.495, 7.1, 5.667], [4.971, 1.046, 9.723], [7.357, 3.101, 6.307], [9.718, 3.452, 17.585], [1.516, 2.31, 19.011], [6.697, 7.303, 22.996], [0.186, 3.827, 19.324], [9.719, 7.585, 17.689], [7.845, 2.053, 23.424], [4.358, 7.299, 17.629], [8.171, 3.804, 21.611], [1.555, 9.018, 19.552], [6.818, 8.99, 19.507], [2.594, 5.549, 23.422], [0.197, 3.8, 21.418], [0.158, 9.052, 23.377], [0.454, 0.288, 19.329], [8.175, 2.046, 18.233], [7.846, 9.051, 23.424], [5.695, 3.819, 19.264], [5.446, 3.805, 21.412], [7.363, 7.896, 15.356], [3.018, 9.054, 18.063], [0.423, 7.26, 19.238], [6.697, 3.803, 22.998], [2.6, 9.056, 23.421], [5.404, 9.054, 23.366], [4.036, 9.055, 21.891], [5.956, 3.557, 14.437], [9.288, 9.054, 21.902], [2.6, 2.054, 23.42], [4.27, 5.637, 19.736], [2.916, 3.803, 21.603], [9.276, 7.554, 14.347], [8.508, 9.338, 16.03], [9.552, 9.154, 19.741], [2.921, 7.304, 21.611], [5.671, 8.732, 14.998], [4.036, 2.055, 21.891], [6.7, 0.302, 22.998], [0.156, 2.055, 23.379], [9.288, 2.054, 21.903], [1.45, 3.802, 23.001], [5.701, 0.272, 19.326], [9.534, 2.04, 19.817], [8.169, 7.306, 21.606], [5.4, 5.554, 23.368], [1.45, 7.303, 23.002], [5.447, 7.302, 21.41], [0.199, 7.306, 21.417], [1.844, 7.379, 17.688], [2.92, 0.306, 21.604], [1.497, 5.333, 19.074], [4.293, 9.054, 19.711], [1.455, 0.303, 23.003], [2.95, 5.209, 16.056], [3.134, 5.64, 17.966], [6.738, 5.586, 19.304], [6.814, 2.063, 19.721], [4.297, 1.909, 19.739], [0.152, 5.558, 23.37], [2.79, 9.205, 15.928], [7.842, 5.556, 23.421], [4.034, 5.553, 21.893], [3.206, 1.875, 17.962], [5.404, 2.056, 23.365], [7.078, 7.54, 17.357], [9.568, 5.571, 19.711], [5.713, 7.281, 19.222], [4.42, 0.229, 17.673], [8.173, 0.303, 21.612], [0.198, 0.302, 21.422], [5.448, 0.302, 21.412], [8.287, 9.163, 18.062], [9.284, 5.556, 21.897], [4.62, 5.723, 13.888], [6.985, 3.545, 17.678], [3.628, 1.498, 13.219], [2.851, 2.006, 15.971], [0.478, 1.736, 16.216], [8.246, 5.479, 17.665], [0.569, 4.249, 11.597], [9.761, 2.197, 14.398], [3.658, 3.634, 14.606], [7.112, 0.386, 17.825], [9.696, 0.432, 17.749], [0.295, 8.762, 15.854], [3.476, 7.216, 15.072], [1.806, 0.224, 17.776], [4.12, 3.748, 17.93], [2.548, 3.744, 12.583], [8.492, 3.856, 13.811], [4.167, 10.429, 14.762]]}, "notes_on_the_results": {"known_limit": "Where our DFT code holds a lanthanide's 4f shell in the core, it uses pslibrary's PAW files with an added f projector. That projector was set by agreement with VASP, so a repeat in VASP isn't wholly independent. "}, "run_times": ["melt and quench of 2 cells with the learned potential PET-MAD, 64 runs (162 atoms): 2,143 to 5,808 s each on 4 vCPUs (AMD EPYC, Intel Xeon).", "r²SCAN relaxation in our DFT code, 128 runs (162 atoms): 126 to 911 s each on 16 vCPUs (AMD EPYC, Intel Xeon).", "HSE06 single point in our DFT code, 4 runs (162 atoms): 661 to 1,191 s each on 16 vCPUs (AMD EPYC, Intel Xeon)."]}